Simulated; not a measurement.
{"formula": "Y2Sc3Rh2", "space_group": "C2/m", "property": "surface energy and work function", "of": {"face": "(1 0 0)", "termination": "half a plane of Sc, with Sc at 1.26 Å and YRh at 1.64 Å beneath it as cut"}, "method": {"name": "r²SCAN on a slab", "program": "dft", "known_error": "In our r²SCAN tests on four faces of Fe and Ni, work functions were 0.25 to 1.0 eV too low, and Fe's mean surface energy matched measurement; other magnets' are untested."}, "notes": ["The slab was started in the crystal's magnetic order, and no other was tried at the face.", "The surface stress is rough: in our test on one face of a metal, it went from 0.8 to 1.9 N/m with the mesh and the thickness.", "The cut leaves half of one plane on each side, and a face that ends in a whole plane can have very different values.", "The cut breaks 22.3 Y–Sc (3.44 to 3.54 Å), 6.4 Sc–Rh (2.74 Å), 6.4 Sc–Sc (3.29 to 3.50 Å) and 6.4 Y–Rh (3.58 Å) bonds per nm², for the two new faces together.", "The slab is bare and stoichiometric. A learned potential (PET-OMat) chose its cut and starting positions, from which r²SCAN relaxed it. A reconstruction may have been missed, and no other thickness was tried."], "caution": "The crystal's structure or ground state is in some doubt; see the notes after the results.", "structure": {"cell": {"a": 11.548, "b": 3.687, "c": 8.504, "beta": 117.33}, "sites": [["Y", "4i", 0.343, 0, 0.2025], ["Sc", "2a", 0, 0, 0], ["Sc", "4i", 0.1226, 0, 0.4334], ["Rh", "4i", 0.3364, 0, 0.7633]], "relaxed_in": "r²SCAN", "starting_structure": "a calculated one from the Alexandria database", "slab": {"atoms": 42, "thickness_A": 15.4, "surface_cell": {"a": 3.69, "b": 17.01, "gamma": 90.0}}}, "values": {"surface_energy_J_per_m2": 1.08, "work_function_eV": 3.26, "tensile_surface_stress_averaged_over_directions_N_per_m": 0.9, "outer_atoms_move_out_from_slab_middle_A": {"Sc": -0.19}}, "ground_state": {"method": "r²SCAN", "program": "dft", "energy_above_hull_meV_per_atom": 27, "magnetic_order": "ferromagnetic", "kind_of_order_is_decided_in_this_method": false}, "notes_on_the_results": {"notes": ["Another cut of this face gives 1.1 J/m², as the mean of its two sides.", "The remaining notes are on the crystal's structure and ground state.", "The magnetic order is undecided, since a rougher run with opposed spins, which are slight within the atomic spheres, ended near or below parallel spins and wasn't followed up. DFT often gives a metal weak moments that the real one lacks, so this one's may not be real."]}, "run_times": {"this_property": ["The learned potential PET-OMat, first guess at the structure, which DFT may not use (7 atoms): 7 s on 4 vCPUs (AMD EPYC).", "The learned potential PET-OMat, screening and relaxations of candidate slabs, 3 runs (at most 96 atoms): from 24 s (1 face) to 1.8 min (14 faces) on 16 vCPUs, summing to 3.0 min.", "r²SCAN relaxation in a fixed cell (21 atoms, 50 k-points, spin-polarised, cell with vacuum, 6 steps): 15 s on one H100 GPU.", "r²SCAN relaxation in a fixed cell, 5 runs (spin-polarised, cell with vacuum): from 3.2 min (14 atoms, 60 k-points, 5 steps) to 21 min (42 atoms, 30 k-points, 7 steps) on 16 vCPUs (Intel Xeon), summing to 53 min.", "r²SCAN single point, 3 runs (spin-polarised): from 4.2 min (7 atoms, 1,365 k-points) to 15 min (21 atoms, 105 k-points, cell with vacuum) on 4 vCPUs, summing to 29 min.", "r²SCAN single point, 8 runs: from 47 s (7 atoms, 1,512 k-points) to 9.8 min (42 atoms, 60 k-points, spin-polarised, cell with vacuum) on 16 vCPUs (Intel Xeon), summing to 34 min.", "Together these used 26 vCPU-hours and 15 s of an H100.", "These runs were for 5 cuts of its faces together."]}}